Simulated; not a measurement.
{"formula": "K2PbCrCl6", "space_group": "P-1", "property": "magnetic ground state among collinear orders", "method": {"name": "r²SCAN+U+rVV10 (U = 1 eV on Cr)", "program": "dft", "known_error": "On oxides and halides with a U in our tests, it told rightly whether a magnet has a net moment or is an antiferromagnet in 158 of 184, missed measured ordered moments by 0.3 μB on average, and gave an order to 10 of 11 that really have none. Its competing phases and elements may have used any of our builds. Put on one zero, their energies agreed within 0.13 meV per atom in nine of ten, but about one magnetic run in fifty ended in another state."}, "notes": ["The moments are spins alone, and a site's is that within a sphere whose radius is about 0.4 of its atom's shortest bond.", "The values with spin–orbit coupling rest on a further run, with no atom moved and the spins started along c. All the others leave it out.", "In our tests on five chlorides and bromides, the gap in r²SCAN with a U was up to 1.5 eV too narrow.", "With a U, an order of the d orbitals can distort a crystal far more than it really does."], "caution": "Some of these results are doubtful; see the notes after them.", "structure": {"cell": {"a": 6.902, "b": 7.317, "c": 7.406, "alpha": 119.15, "beta": 116.66, "gamma": 90.93}, "sites": [["K", "2i", 0.248, 0.7268, 0.4875], ["Pb", "1a", 0, 0, 0], ["Cr", "1e", 0.5, 0.5, 0], ["Cl", "2i", 0.1807, 0.3363, 0.9769], ["Cl", "2i", 0.2401, 0.3068, 0.5086], ["Cl", "2i", 0.377, 0.8247, 0.0651]], "relaxed_in": "r²SCAN+U+rVV10 (U = 1 eV on Cr)", "starting_structure": "a calculated one from the Alexandria database"}, "values": {"magnetic_order": "antiferromagnetic", "kind_of_order_is_decided_in_this_method": true, "net_moment_μB_per_formula_unit": 0.0, "site_moments_μB": {"Cr": [3.43, -3.43]}, "with_spin_orbit": {"sizes_of_spin_moments_μB": {"Cr": 3.42}}, "without_it_on_the_same_k_points": {"sizes_of_spin_moments_μB": {"Cr": 3.43}}, "list_of_orders": [{"order": "the ground state's order (spins opposed in all of the Cr–Cr pairs at 6.90 Å, none at 7.32 Å and all at 7.41 Å)", "energy_meV_per_magnetic_atom": -2.3}, {"order": "spins opposed in none of the Cr–Cr pairs at 6.90 Å, all at 7.32 Å and all at 7.41 Å", "energy_meV_per_magnetic_atom": -2.3}, {"order": "spins opposed in none of the Cr–Cr pairs at 6.90 Å, all at 7.32 Å and none at 7.41 Å", "energy_meV_per_magnetic_atom": -1.9}, {"order": "spins opposed in all of the Cr–Cr pairs at 6.90 Å, none at 7.32 Å and none at 7.41 Å", "energy_meV_per_magnetic_atom": -1.5}, {"order": "parallel spins", "energy_meV_per_magnetic_atom": 0}]}, "ground_state": {"method": "r²SCAN+U+rVV10", "program": "dft", "energy_above_hull_meV_per_atom": 51}, "notes_on_the_results": {"notes": ["By their coarse meshes of k-points, the list's energies can be several meV off.", "The crystal's relaxation began in space group R-3 with 10 atoms in the primitive cell, and didn't keep that symmetry.", "Spins are opposed in all of the Cr–Cr pairs at 6.90 Å and in none at 7.32 Å. The spins form alternating (1 0 −1) layers, 5.8 Å apart. With its spins parallel, the net moment is 4.00 μB per formula unit, which counts the spin outside the spheres too.", "This is the lowest state found from eight collinear starts. The list's distances and energies, per Cr, are from rougher runs with fewer k-points, on the structure relaxed from parallel spins. With the full k-points, and relaxed only where that promised a gain, this state lies 2.3 meV per Cr below parallel spins. Relaxing this order promised next to no gain, so its structure is the one to which the parallel start relaxed. The list leaves out further states, from −1.0 up.", "The electrons with a U may settle in several states, and this is the lowest that a search found in this cell. The orbitals with a U have less symmetry than the starting structure, and the atoms were free to follow. A run that starts from free atoms' orbitals, with high parallel spins, ends instead in a metal. That lies 9 meV per atom above the lowest state that a search of the orbitals finds, with both on a starting guess that a learned potential had relaxed and DFT hadn't."]}}